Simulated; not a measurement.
{"formula": "Hg2SeS", "space_group": "P3m1", "property": "surface energy and work function", "of": {"face": "(1 0 -1 0)", "terminations": ["half a plane of HgSe, with HgS at 1.23 Å beneath it as cut", "half a plane of HgSe, with HgS at 2.45 Å beneath it as cut"]}, "method": {"name": "r²SCAN+rVV10 on a slab", "program": "dft"}, "notes": ["The cut leaves half of one plane on each side, and a face that ends in a whole plane can have very different values.", "The cut breaks 5.1 Hg–S (2.58 Å) and 5.1 Hg–Se (2.64 Å) bonds per nm², for the two new faces together.", "The slab's two sides differ, so its energy and stress are their means, and any pair of numbers is in the order of the terminations.", "The slab is bare and stoichiometric. A learned potential (PET-OMat) chose its cut and starting positions, from which r²SCAN+rVV10 relaxed it, with its middle held.", "The values leave out spin–orbit coupling."], "caution": "Some of these results are doubtful; see the notes after them.", "structure": {"cell": {"a": 4.251, "c": 6.971}, "sites": [["Hg", "1a", 0, 0, 0], ["Hg", "1b", "1/3", "2/3", 0.4777], ["Se", "1a", 0, 0, 0.6174], ["S", "1b", "1/3", "2/3", 0.1117]], "relaxed_in": "r²SCAN+rVV10", "starting_structure": "a calculated one from the Alexandria database", "slab": {"atoms": 32, "thickness_A": 14.7, "surface_cell": {"a": 6.97, "b": 8.5, "gamma": 90.0}}}, "values": {"mean_surface_energy_J_per_m2": null, "work_function_eV": null}, "ground_state": {"method": "r²SCAN+rVV10", "program": "dft", "energy_above_hull_meV_per_atom": 43, "magnetic_order": "none"}, "notes_on_the_results": {"notes": ["More than 3.5 Å below the face, neighbouring atoms move 0.7 Å against each other as the slab relaxes, so it may no longer be a piece of this crystal. So its figures are unreliable, and none is given as a value.", "The remaining notes are on the crystal's structure and ground state.", "Another structure of this formula, one from the Materials Project in space group P-4m2, lies 5 meV per atom below the crystal.", "The ground state's bands, in r²SCAN+rVV10, touch or overlap only slightly, and that functional can close a real gap."], "on_the_method": {"known_error": "None applies, since it gives no value."}}, "run_times": {"this_property": ["The learned potential PET-OMat, first guess at the structure, which DFT may not use (4 atoms): 9 s on 4 vCPUs (AMD EPYC).", "The learned potential PET-OMat, screening and relaxations of candidate slabs, 3 runs (at most 112 atoms): from 21 s (1 face) to 4.5 min (12 faces) on 16 vCPUs (AMD EPYC), summing to 5.3 min.", "r²SCAN+rVV10 relaxation in a fixed cell, 4 runs (cell with vacuum): from 5 s (8 atoms, 81 k-points, 4 steps) to 3.4 min (32 atoms, 30 k-points, 8 steps) on 16 vCPUs, summing to 5.5 min.", "r²SCAN+rVV10 single point, 4 runs: from 25 s (8 atoms, 1,008 k-points) to 98 s (32 atoms, 56 k-points, cell with vacuum) on 16 vCPUs, summing to 3.5 min.", "r²SCAN+rVV10 single point, 4 runs: from 11 s (8 atoms, 169 k-points, cell with vacuum) to 62 s (4 atoms, 1,872 k-points) on 4 vCPUs (AMD EPYC), summing to 2.5 min.", "r²SCAN+rVV10 single point with band energies, 2 runs (cell with vacuum): 21 s (16 atoms, 104 k-points, bands at 26 k-points) and 55 s (28 atoms, 64 k-points, bands at 20 k-points) on 16 vCPUs (AMD EPYC).", "Together these used 4.3 vCPU-hours.", "These runs were for 4 cuts of its faces together."]}}